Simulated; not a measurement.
{"formula": "SrGaAs", "space_group": "Pnma", "property": "Seebeck coefficient against doping and temperature", "of": {"carriers": "holes"}, "method": {"name": "Boltzmann equation at a constant relaxation time, on r²SCAN's bands with spin–orbit coupling and without rVV10", "program": "The DFT code and BoltzTraP2 26.3.1", "known_error": "In our tests on six undoped semimetals at 300 K, it had the wrong sign in four, and missed the measured coefficients by 9 to 177 μV/K. In later tests with the DFT code on ScAs and WSi₂, whose bands overlap by over 1 eV, it had the right signs, and missed their small coefficients by up to 7 μV/K. Our only test on a doped crystal whose bands overlap by over 0.1 eV in r²SCAN was Cu₃SbSe₄, which is really a semiconductor, and there it missed measured coefficients by up to 340 μV/K. Our checks add no k-points between the lines that a note describes, so a value can occasionally be off by several times what they show, above all where many bands cross near an edge, as in a supercell."}, "notes": ["Each mass is that of one parabolic band with as many holes and the same conductivity or Seebeck coefficient. Those are of the holes alone, and count the undoped crystal's own among them.", "The values without an axis are for grains of all orientations side by side.", "While one sign of carrier conducts, the coefficient depends on how the relaxation time changes with energy, and not on its length. The second set of values has scattering in proportion to the density of states, which in doped crystals missed measurements by more, nearly always falling short, and sometimes had the wrong sign. Among undoped semimetals it had the measured sign in CoSi, NbP, NbAs, TaAs and ScAs, but on r²SCAN's bands not in Fe₂VAl.", "Doping only moves the Fermi level in the static crystal's bands, which is crude at 10²¹ per cm³. Phonon drag and polarons are left out, and whether the crystal can be so doped or so heated isn't calculated."], "caution": "Some of these results are doubtful; see the notes after them.", "values": {"net_doping_per_cm3": [1e+18, 1e+19, 1e+20, 1e+21], "seebeck_coefficient_microvolt_per_K": {"300 K": [38, 41, 51, 14], "600 K": [22, 26, 59, 29], "900 K": [7, 10, 37, 43]}, "seebeck_coefficient_with_scattering_by_density_of_states_microvolt_per_K": {"300 K": [12, 10, -1, 17], "600 K": [15, 16, 20, 34], "900 K": [30, 30, 38, 43]}, "seebeck_coefficient_by_axis_microvolt_per_K": {"a": {"300 K": [-8, -2, 29, null], "600 K": [null, null, null, null], "900 K": [null, null, null, null]}, "b": {"300 K": [57, 58, 58, 12], "600 K": [58, 62, 82, 27], "900 K": [48, 51, 70, 41]}, "c": {"300 K": [null, null, null, null], "600 K": [null, null, null, null], "900 K": [-63, -60, -33, null]}}, "conductivity_over_relaxation_time_1e18_per_ohm_m_s": {"300 K": [15, 16, 22, 72], "600 K": [21, 21, 24, 71], "900 K": [28, 28, 30, 70]}, "conductivity_over_relaxation_time_by_axis_1e18_per_ohm_m_s": {"a": {"300 K": [5.6, 5.6, 6.3, null], "600 K": [null, null, null, null], "900 K": [null, null, null, null]}, "b": {"300 K": [30, 31, 46, 170], "600 K": [39, 40, 50, 160], "900 K": [54, 55, 61, 160]}, "c": {"300 K": [null, null, 12, null], "600 K": [14, 14, 14, null], "900 K": [19, 19, 18, null]}}, "undoped_seebeck_coefficient_microvolt_per_K": {"300 K": 37, "600 K": 21, "900 K": 7}, "undoped_seebeck_coefficient_with_scattering_by_density_of_states_microvolt_per_K": {"300 K": 12, "600 K": 15, "900 K": 30}, "undoped_seebeck_coefficient_by_axis_microvolt_per_K": {"a": {"300 K": -8, "600 K": null, "900 K": null}, "b": {"300 K": 57, "600 K": 58, "900 K": 48}, "c": {"300 K": null, "600 K": null, "900 K": -63}}, "undoped_conductivity_over_relaxation_time_1e18_per_ohm_m_s": {"300 K": 15, "600 K": 21, "900 K": 28}, "undoped_conductivity_over_relaxation_time_by_axis_1e18_per_ohm_m_s": {"a": {"300 K": 5.6, "600 K": null, "900 K": null}, "b": {"300 K": 30, "600 K": 39, "900 K": 54}, "c": {"300 K": null, "600 K": 14, "900 K": 19}}, "undoped_carriers_of_each_sign_per_cm3": {"300 K": 3.9e+19, "600 K": 7.8e+19, "900 K": 1.4e+20}, "fermi_level_below_the_valence_band_top_eV": {"300 K": [0.07, 0.08, 0.12, 0.38], "600 K": [0.07, 0.07, 0.11, 0.38], "900 K": [0.07, 0.07, 0.1, 0.38]}, "conductivity_mass_in_electron_masses": {"300 K": [0.12, 0.12, 0.17, 0.39], "600 K": [0.19, 0.19, 0.21, 0.4], "900 K": [0.25, 0.25, 0.26, 0.41]}, "seebeck_mass_in_electron_masses": {"300 K": [0.52, 0.52, 0.61, 0.45], "600 K": [0.65, 0.66, 0.69, 0.5], "900 K": [0.69, 0.69, 0.69, 0.51]}, "highest_power_factor_over_relaxation_time_1e10_W_per_m_K2_s": {"300 K": null, "600 K": 18, "900 K": 21}, "doping_at_that_power_factor_per_cm3": {"300 K": null, "600 K": 4e+20, "900 K": 5e+20}, "seebeck_coefficient_at_that_power_factor_microvolt_per_K": {"300 K": null, "600 K": 68, "900 K": 66}, "overlap_of_these_bands_eV": 0.16}, "structure": {"cell": {"a": 7.474, "b": 4.648, "c": 8.845}, "sites": [["Sr", "4c", 0.1279, 0.25, 0.1651], ["Ga", "4c", 0.4917, 0.25, 0.9299], ["As", "4c", 0.1611, 0.25, 0.8203]], "relaxed_in": "r²SCAN+rVV10", "starting_structure": "a calculated one from the Alexandria database"}, "ground_state": {"method": "r²SCAN+rVV10", "program": "dft", "energy_above_hull_meV_per_atom": 19, "magnetic_order": "none"}, "notes_on_the_results": {"notes": ["The undoped crystal's own electrons and holes change the coefficient by 10 μV/K or more up to 10²⁰ per cm³ at 300 K, up to 10²⁰ at 600 K and up to 10²⁰ at 900 K, and the second set's often at heavier doping and lower temperature too. Those values hang on the overlap, and on giving electrons and holes the same relaxation time. r²SCAN can close a real gap.", "The bands have an overlap of 0.16 eV, against an overlap of 0.17 eV without spin–orbit coupling. A narrow gap or an overlap can change much with the method, and these results with it.", "Within 0.3 eV of their top, the valence bands have maxima at a point near k = (0.19, 0, 0.35) (4 valleys) and at a point near k = (0.4, 0, 0.17) (2 valleys, 0.02 eV lower). Here k is in the reciprocal axes of the conventional cell. Valleys with a barrier of under 15 meV between them count as one. Where two bands cross, the interpolation can make the crossing look like a valley.", "The sums count the calculated bands' states within 1.2 eV of the band edges, with BoltzTraP2's limit on the Fermi function's argument (fd._FD_XMAX) set to 60. For the second set, our script finds the mean squared velocity at each energy in bins of 0.005 meV, on up to eight randomly shifted k-meshes.", "BoltzTraP2 interpolated the bands from 1,095 k-points that symmetry leaves distinct, and misses further points near the edges by about 3 meV. The crystal's lattice planes lie up to 8.8 Å apart, so each k-point near a band edge was put on a line of 12 across the zone, at right angles to those planes. As a check, the sums were repeated with lines of half as many, and with a Fourier series that is smoother from one line to the next, and on a coarser mesh of the interpolated bands, each time with other random shifts. That changes the given tables of Seebeck coefficients and conductivities by 5% or less, with a coefficient's size taken as at least 86 μV/K and at most 500. Any that it changes by over 5%, or doesn't give, is null, as is an axis's coefficient wherever its conductivity is. So is any mass or power factor that rests on one, or itself changes by over 10%, or whose best doping isn't settled.", "If the real crystal has a gap, even HSE06 may leave it too narrow or closed, since the structure was relaxed without one, which can move the bonds that set it.", "The undoped values hang on the overlap, and the coefficient above all on the assumption that electrons and holes have the same relaxation time.", "The highest power factor is sought among the dopings of 10¹⁷ to 10²¹ per cm³ that give the coefficient the carriers' own sign, and leave the Fermi level within 0.5 eV of the overlap. At 600 and 900 K its coefficient is under 100 μV/K in size, so the carriers' own conduction of heat would leave a poor thermoelectric.", "The remaining notes are on the crystal's structure and ground state.", "The ground state's bands, in r²SCAN+rVV10, touch or overlap only slightly, and that functional can close a real gap."]}, "run_times": {"this_property": ["r²SCAN single point, 2 runs (12 atoms): 7 s (45 k-points) and 28 s (280 k-points) on 4 vCPUs (AMD EPYC).", "r²SCAN single point with band energies, 3 runs (12 atoms, 144 k-points): from 14 s (bands at 50 k-points) to 22 s (bands at 457 k-points) on 16 vCPUs, summing to 54 s.", "r²SCAN single point with band energies (12 atoms, 144 k-points, bands at 10 k-points): 18 s on 4 vCPUs (AMD EPYC).", "r²SCAN+SOC single point with band energies, 4 runs (12 atoms, 200 k-points): from 30 s (bands at 36 k-points) to 1.9 min (bands at 249 k-points) on 16 vCPUs, summing to 4.8 min.", "r²SCAN+SOC single point with band energies, 2 runs (12 atoms, 200 k-points): 78 s (bands at 243 k-points) and 5.5 min (bands at 242 k-points) on 16 vCPUs (Intel Xeon).", "BoltzTraP2, band interpolation and Boltzmann transport, 4 runs (12 atoms, 9 bands): from 25 s to 59 s (both of those: 1,095 irreducible k-points) on 4 vCPUs (Intel Xeon), summing to 2.9 min.", "BoltzTraP2, band interpolation and search for valleys (12 atoms, 9 bands, 616 irreducible k-points): 11 s on 4 vCPUs (Intel Xeon).", "Together these used 3.6 vCPU-hours."]}}